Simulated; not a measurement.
{"material": "amorphous Ge₃₅Se₄₉Te₁₆", "family": "infrared chalcogenide glasses", "design": {"base": "Se", "second": "Ge", "second_percent": 35, "third": "Te", "third_percent": 16, "fourth": null, "fourth_percent": 0}, "nominal_atomic_percent": {"Ge": 35.0, "Se": 49.0, "Te": 16.0}, "method": "One cell of this glass, which learned potentials quenched from the melt and DFT then relaxed. One cell's values scatter about the glass's. The melts were cooled under a load, which was chosen to bring six trial glasses near their measured densities. So fast a quench leaves more disorder than a real glass has, and the composition may really crystallise or unmix. VASP then calculated the cells in r²SCAN+rVV10 at one k-point, without spin. A cell counts as relaxed if no force is over 0.15 eV/Å. A learned potential proposes how the ions follow a strain or a field, and directions in which it slides are pinned. That can leave one cell's modulus a fifth too high. The moduli are Voigt's averages, an upper bound. Neighbours are counted within 0.4 Å of the sum of their covalent radii but not across four-membered rings, and their means are over the atoms. The mean bond length averages each kind of bond's median. The formation energy is from the elements' crystals and molecules, whose runs had their own cutoff and k-meshes, with no correction. The electrons' responses are plain r²SCAN's. The spectrum is of independent electrons on a finer mesh, with the empty bands raised by HSE06's shift. Tauc's line is fitted where α is 100,000 to 400,000 per cm. The index is at 1550 nm, from that spectrum alone. The index leaves out the defects' absorption, below the Tauc gap or under 0.25 eV in r²SCAN. A nearly gapless cell's index can be a fifth from the others'.", "check_against_measurements": {"summary": "Against measurements on chalcogenide films and glasses, this method's mean error, and its root-mean-square error in a change, were: density 3% low and 4% (32 cases, and 1 with no value); Young's modulus 14% low and 20% (32 cases); index 7% high and 11% (18 cases); dielectric constant κ 4% high and 24% (8 cases, and 2 with no value); Tauc gap 22% low and 29% (27 cases). Over amorphous materials of all sorts, they were 1% high and 2% for 50 bond lengths, and 1% high and 13% for 53 coordination numbers. Between like materials the Tauc gap did no better than predicting no change. There were too few cases to judge dielectric constant κ. No formation energy or thermal conductivity was compared.", "properties": {"density": {"bar": "met", "least_change_taken_as_resolved": "10%"}, "Young's modulus": {"bar": "missed, with an error in a change of 20%, against a bar of 13% and 44% for predicting no change", "least_change_taken_as_resolved": "22%"}, "refractive index": {"bar": "missed, with an error in a change of 11%, against a bar of 3.5% and 22% for predicting no change", "least_change_taken_as_resolved": "13%"}, "mean bond length": {"bar": "missed, with an error in a change of 2.7% among films, against a bar of 2% and 22% for predicting no change", "least_change_taken_as_resolved": "4%"}, "mean coordination number": {"bar": "missed, with an error in a change of 13% (15% among films), against a bar of 10% and 69% for predicting no change", "least_change_taken_as_resolved": "17%"}}, "failed": {"Tauc gap, between like materials": "an error in a change of 29%, against a bar of 9% and 24% for predicting no change"}}, "atoms_in_the_cell": {"Ge": 35, "Se": 49, "Te": 16}, "density_g_per_cm3": 4.578, "youngs_modulus_gpa": 20.082, "mean_coordination": 2.7, "mean_bond_length_angstrom": 2.455, "formation_energy_ev_per_atom": -0.14, "static_dielectric_constant": 12.017, "refractive_index": 2.874, "tauc_gap_ev": 1.138, "bulk_modulus_gpa": 15.109, "shear_modulus_gpa": 7.854, "electronic_dielectric_constant": 7.809, "hse06_gap_between_levels_at_gamma_ev": 1.376, "failures": [], "structure_from_the_learned_potential": {"cubic_cell_side_angstrom": 14.391, "positions_angstrom": {"Ge": [[11.197, 7.524, 5.603], [5.521, 1.322, 7.821], [5.501, 1.536, 2.633], [1.823, 8.429, 7.713], [9.796, 7.776, 8.411], [9.381, 5.649, 11.173], [6.608, 4.71, 10.848], [4.774, 12.068, 11.852], [2.609, 12.429, 6.759], [0.894, 5.351, 13.278], [7.353, 13.126, 9.578], [3.818, 6.233, 2.218], [1.709, 9.951, 4.787], [0.924, 1.987, 13.473], [0.399, 12.802, 13.09], [1.465, 10.477, 10.502], [7.801, 10.557, 7.802], [6.099, 3.906, 2.23], [14.357, 13.868, 8.61], [9.056, 2.316, 12.453], [13.26, 11.677, 2.774], [7.104, 12.181, 0.889], [14.105, 8.041, 12.4], [10.53, 13.957, 7.815], [3.948, 3.833, 8.562], [11.701, 13.655, 0.549], [9.026, 1.716, 2.111], [12.701, 4.349, 4.116], [0.535, 4.603, 1.239], [6.09, 9.007, 2.762], [11.895, 0.131, 4.913], [12.966, 7.567, 2.666], [7.153, 10.006, 13.967], [12.383, 2.179, 6.414], [12.489, 0.74, 11.419]], "Se": [[9.402, 11.943, 9.062], [13.786, 13.031, 4.62], [1.948, 7.449, 13.082], [10.66, 8.233, 3.437], [10.724, 3.534, 5.008], [10.986, 7.154, 10.363], [1.657, 10.782, 12.891], [7.397, 6.595, 12.051], [5.349, 9.751, 12.432], [5.795, 11.784, 8.358], [1.975, 3.619, 12.116], [1.321, 2.391, 1.404], [9.678, 6.091, 6.75], [10.319, 4.283, 12.875], [1.907, 0.13, 12.436], [11.08, 11.599, 1.959], [3.786, 8.605, 2.229], [1.544, 5.897, 2.929], [8.417, 4.512, 9.308], [6.404, 11.313, 3.035], [7.665, 8.599, 9.1], [4.485, 5.492, 10.173], [13.926, 1.526, 9.719], [7.698, 0.861, 8.599], [9.13, 9.716, 12.609], [1.763, 12.701, 9.721], [2.973, 8.084, 5.624], [10.231, 1.116, 10.682], [13.879, 9.171, 10.25], [13.357, 6.503, 5.13], [1.211, 0.171, 6.744], [7.223, 8.026, 0.935], [8.47, 4.049, 1.949], [3.249, 9.313, 9.469], [9.99, 13.231, 5.5], [14.256, 2.771, 4.78], [7.052, 13.135, 11.866], [11.491, 9.115, 7.397], [5.766, 3.531, 7.037], [13.228, 5.83, 12.217], [2.823, 11.905, 4.245], [12.57, 4.72, 1.729], [6.695, 2.665, 12.055], [12.749, 12.772, 11.877], [12.918, 2.015, 13.379], [12.521, 12.487, 8.258], [0.245, 9.646, 2.84], [5.209, 5.347, 3.955], [3.888, 1.629, 9.508]], "Te": [[11.576, 1.216, 2.492], [12.84, 9.501, 14.162], [4.911, 13.99, 5.927], [4.529, 12.645, 0.172], [6.948, 7.908, 4.969], [0.727, 6.306, 8.794], [0.223, 10.332, 6.868], [1.844, 4.427, 7.169], [4.746, 4.87, 0.205], [3.508, 1.336, 4.284], [10.439, 8.218, 14.178], [8.787, 0.419, 14.248], [0.214, 13.328, 1.226], [7.554, 0.467, 3.821], [8.549, 10.129, 5.388], [4.737, 1.001, 0.209]]}}, "structure_relaxed_by_dft": {"cubic_cell_side_angstrom": 14.528, "positions_angstrom": {"Ge": [[11.377, 7.503, 5.676], [5.533, 1.327, 7.912], [5.519, 1.522, 2.644], [1.783, 8.617, 7.844], [9.94, 7.789, 8.459], [9.529, 5.64, 11.241], [6.736, 4.703, 11.014], [4.772, 12.074, 11.911], [2.558, 12.62, 6.853], [0.907, 5.481, 13.431], [7.381, 13.232, 9.549], [3.919, 6.314, 2.254], [1.683, 10.128, 4.891], [0.896, 2.036, 13.558], [0.366, 13.008, 13.222], [1.377, 10.651, 10.644], [7.918, 10.619, 7.804], [6.143, 3.868, 2.143], [14.411, 14.048, 8.727], [9.19, 2.285, 12.658], [13.398, 11.802, 2.885], [7.206, 12.255, 0.88], [14.265, 8.267, 12.637], [10.6, 14.093, 7.803], [3.986, 3.882, 8.729], [11.747, 13.646, 0.611], [9.038, 1.577, 2.032], [12.911, 4.377, 4.089], [0.643, 4.682, 1.238], [6.195, 9.11, 2.802], [11.973, 0.151, 4.914], [13.148, 7.593, 2.72], [7.26, 10.092, 14.106], [12.525, 2.23, 6.398], [12.551, 0.766, 11.555]], "Se": [[9.466, 12.091, 9.051], [13.931, 13.235, 4.67], [1.982, 7.57, 13.249], [10.846, 8.215, 3.507], [10.898, 3.607, 4.949], [11.159, 7.091, 10.37], [1.633, 10.987, 13.022], [7.562, 6.608, 12.179], [5.398, 9.794, 12.649], [5.879, 11.828, 8.32], [1.811, 3.709, 12.15], [1.332, 2.429, 1.347], [9.854, 6.062, 6.825], [10.505, 4.279, 12.928], [1.89, 0.179, 12.524], [11.199, 11.63, 2.134], [3.874, 8.686, 2.32], [1.652, 5.915, 2.985], [8.494, 4.504, 9.409], [6.434, 11.438, 3.024], [7.823, 8.69, 9.154], [4.603, 5.506, 10.342], [13.991, 1.563, 9.858], [7.746, 0.84, 8.591], [9.212, 9.779, 12.692], [1.678, 12.854, 9.808], [2.935, 8.255, 5.748], [10.302, 1.068, 10.82], [13.95, 9.302, 10.427], [13.569, 6.55, 5.133], [1.152, 0.235, 6.879], [7.395, 8.173, 1.003], [8.507, 3.905, 1.702], [3.198, 9.51, 9.624], [10.138, 13.277, 5.486], [14.427, 2.773, 4.806], [6.973, 13.286, 11.816], [11.685, 9.096, 7.459], [5.735, 3.535, 7.117], [13.299, 6.08, 12.619], [2.78, 12.096, 4.333], [12.794, 4.816, 1.719], [6.822, 2.67, 12.257], [12.863, 12.938, 11.991], [13.032, 1.978, 13.553], [12.58, 12.657, 8.41], [0.243, 9.768, 2.95], [5.382, 5.368, 3.889], [3.919, 1.648, 9.626]], "Te": [[11.628, 1.197, 2.446], [12.948, 9.754, 14.346], [4.907, 14.126, 6.001], [4.64, 12.714, 0.098], [7.136, 7.969, 4.96], [0.695, 6.477, 8.924], [0.19, 10.525, 6.961], [1.847, 4.538, 7.396], [4.766, 4.982, 0.195], [3.547, 1.324, 4.325], [10.646, 8.32, 14.199], [8.762, 0.204, 14.338], [0.107, 13.506, 1.241], [7.579, 0.488, 3.863], [8.724, 10.173, 5.423], [4.722, 0.948, 0.232]]}}, "run_times": ["melt and quench on a learned NEP in LAMMPS, and an anneal on PET-MAD-S 1.6, 6 runs (100 atoms): 960 to 1,015 s each on 4 vCPUs (AMD EPYC).", "r²SCAN+rVV10 relaxation in VASP, 6 runs (100 atoms): 441 to 1,413 s each on 16 vCPUs (AMD EPYC, Intel Xeon).", "r²SCAN response to a field in VASP, 4 runs (100 atoms): 1,812 to 2,625 s each on 16 vCPUs (AMD EPYC).", "r²SCAN+rVV10 force constants in VASP, 4 runs (100 atoms): 502 to 997 s each on 16 vCPUs (AMD EPYC, Intel Xeon).", "r²SCAN+rVV10 elastic constants in VASP, 6 runs (100 atoms): 728 to 1,623 s each on 16 vCPUs (AMD EPYC, Intel Xeon).", "HSE06 levels in VASP, 4 runs (100 atoms): 201 to 233 s each on 16 vCPUs (AMD EPYC).", "r²SCAN optical spectrum in VASP, 4 runs (100 atoms): 435 to 791 s each on 16 vCPUs (AMD EPYC)."]}